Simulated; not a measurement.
{"formula": "MnAu5Zn", "space_group": "P4/mmm", "property": "magnetic ground state among collinear orders", "method": {"name": "r²SCAN", "program": "dft", "known_error": "On metals of V to Ni other than oxides and halides in our tests, it told rightly whether a magnet has a net moment or is an antiferromagnet in 82 of 96, made strong magnets' net moments 14% too large on average, and gave moments to 13 of 22 that have no magnetic order. Its competing phases and elements may have used any of our builds. Put on one zero, their energies agreed within 0.13 meV per atom in nine of ten, but about one magnetic run in fifty ended in another state."}, "notes": ["The moments are spins alone, and a site's is that within a sphere whose radius is about 0.4 of its atom's shortest bond.", "A label such as Au2 counts that element's sites, in the structure's order.", "The values with spin–orbit coupling rest on a further run, with no atom moved and the spins started along c. All the others leave it out.", "Plain r²SCAN's moments in the antiferromagnetic metals that we tested were about right where the measured ones are large, but 1 to 2 μB too high where those are about 2 μB or less. Plain r²SCAN also gives moments, small or large, to many metals that have no magnetic order."], "caution": "Some of these results are doubtful; see the notes after them.", "structure": {"cell": {"a": 4.172, "c": 7.065}, "sites": [["Mn", "1a", 0, 0, 0], ["Au", "1c", 0.5, 0.5, 0], ["Au", "4i", 0, 0.5, 0.2791], ["Zn", "1d", 0.5, 0.5, 0.5]], "relaxed_in": "r²SCAN", "starting_structure": "a calculated one from the Alexandria database"}, "values": {"magnetic_order": "antiferromagnetic", "kind_of_order_is_decided_in_this_method": true, "net_moment_μB_per_formula_unit": 0.0, "site_moments_μB": {"Mn": [4.4, -4.4], "Au2": [0.04, -0.04, 0.0]}, "with_spin_orbit": {"sizes_of_spin_moments_μB": {"Mn": 4.39}}, "without_it_on_the_same_k_points": {"sizes_of_spin_moments_μB": {"Mn": 4.39}}, "list_of_orders": [{"order": "the ground state's order (spins opposed in half of the Mn–Mn pairs at 4.15 Å and all at 7.17 Å)", "energy_meV_per_magnetic_atom": -40}, {"order": "spins opposed in half of the Mn–Mn pairs at 4.15 Å and none at 7.17 Å", "energy_meV_per_magnetic_atom": -37}, {"order": "spins opposed in none of the Mn–Mn pairs at 4.15 Å and all at 7.17 Å", "energy_meV_per_magnetic_atom": -12.1}, {"order": "parallel spins", "energy_meV_per_magnetic_atom": 0}, {"order": "spins opposed in all of the Mn–Mn pairs at 4.15 Å and none at 7.17 Å", "energy_meV_per_magnetic_atom": 2.7}]}, "ground_state": {"method": "r²SCAN", "program": "dft", "energy_above_hull_meV_per_atom": 48}, "notes_on_the_results": {"notes": ["By their coarse meshes of k-points, the list's energies can be several meV off.", "Spins are opposed in half of the Mn–Mn pairs at 4.17 Å and in all at 5.90 Å. The spins form alternating (101) layers, 3.6 Å apart.", "This is the lowest state found from six collinear starts. The list's distances and energies, per Mn, are from rougher runs with fewer k-points, on the structure to which parallel spins first relaxed. With the two compared states relaxed and with the full k-points, this state lies 41 meV per Mn below parallel spins. The list leaves out further states, from +13.9 up.", "In its magnetic order, a distortion strains the crystal by up to 0.3%, which is averaged out in the structure that is given."]}}